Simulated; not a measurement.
{"material": "amorphous SiO₂/largely crystalline HfO₂ with an oxide layer of 50% Lu and 50% Pm", "family": "dipole layers between amorphous silica and largely crystalline hafnia", "design": {"dopant": "Lu", "codopant": "Pm", "share": 50}, "added_cations_1e14_per_cm2": {"Lu": 3.63, "Pm": 3.63}, "method": "Learned potentials made this structure. NEP89 quenched the two films, and PET-MAD relaxed them, and then, with every mass set to 25 u, melted the middle of the stack at 5000 K, held it at 3200 K for 4.5 ps, cooled it to 1400 K in 9 ps and then to 100 K, and relaxed it. r²SCAN in our DFT code at 500 eV (PAW, Γ point, dipole correction) then relaxed it for up to 12 steps, towards 0.12 eV/Å. Atoms tagged 0 stayed where the potentials put them, and those tagged 2 moved as one body. The undoped stacks' and crystalline oxides' values were calculated beforehand in our DFT code, with the same PAW files. A threshold shift is the vacuum step of a blank, which is the same stack with a layer of HfO₂, less this stack's. The learned potential is poor for open 4f shells, so it melted La in place of Pm, and only the DFT relaxation tells the two apart. There Pm is trivalent, with its 4f electrons held in the core, so their levels are left out of the gap.", "check_against_measurements": "This method missed its check: for six elements, differences between mean shifts were 0.32 V off, where 0.25 was allowed and predicting no change gives 0.44. That supports a large change's direction, and not its size. The other quantities are unchecked. No measured shift was compared for Lu. No measured shift was compared for Pm.", "limits": "There is no silicon channel, gate metal or fixed charge, and the layer was put at the interface by hand. The potentials have no explicit long-range electrostatics. PET-MAD's energies favour large dipoles more than r²SCAN's do, so it probably exaggerates differences between layers. The slab's free faces can set its gap. The melt's height is fixed by an assumed volume for each oxide, which the added thickness mostly repeats.", "note": "This is one small glass. Its step scatters from glass to glass by 0.6 to 1.2 V, depending on the layer, so only the mean of many is a prediction. A state's shares are as our DFT code divides it among the atoms, and another division would give other shares.", "caution": "Some of these results are doubtful; see the notes after them.", "zero_of_the_shifts": "The blank only adds HfO₂ to HfO₂, which should shift nothing, yet its vacuum step lies 0.26 ± 0.05 V from that of the stack with no layer, for an unknown cause. So the zero of these shifts is unsure by about that much, and those from the blank were mostly more negative than the measured ones.", "threshold_shift_of_all_cells_V": {"mean": -0.48, "standard_error": 0.073, "cells": 127, "mean_from_the_stack_with_no_layer": -0.215}, "r2SCAN": {"vacuum_step_hafnia_less_silica_eV": -1.835, "slab_gap_eV": 4.003, "highest_filled_state_shares": {"Si": 0.03, "O": 0.94, "Hf": 0.0, "Pm": 0.01, "Lu": 0.01}, "lowest_empty_state_shares": {"Si": 0.0, "O": 0.39, "Hf": 0.61, "Pm": 0.0, "Lu": 0.0}, "threshold_shift_V": 0.462, "largest_force_left_eV_per_angstrom": 0.167, "dopants": {"Lu": {"effective_coordination_number": 5.53, "oxygen_bond_angstrom": 2.216, "share_of_its_oxygens_on_Si": 0.21, "share_of_its_oxygens_on_Hf": 0.68}, "Pm": {"effective_coordination_number": 4.86, "oxygen_bond_angstrom": 2.36, "share_of_its_oxygens_on_Si": 0.47, "share_of_its_oxygens_on_Hf": 0.59}}, "Si_O_Si_bridges": 41, "oxygens_on_one_Si": 14, "O_O_bonds": 0}, "structure_from_the_learned_potentials": {"cell_angstrom": [10.5, 10.5, 29.0], "elements": "Si Si Si O Si O Si O O O O Si Si Si Si O O Si O Si Si O O Si O Si O O Si O O Si O Si O Si Si O Si Si Si O O O O O O O O Si O O O O Si O O O O O O O O O O O O O O O O O O Hf Hf O O O O O O O O O Hf O O O O O O O O Hf O O O Hf O Hf O O Hf O Hf Hf Hf O O O Hf O O Hf Hf O O Hf O O Hf Hf O O O Hf Hf O O Hf Hf O Hf O O O O Hf Hf O O Hf O O O Pm O O O Lu O Pm Lu O O O Lu Lu O Pm O O O Pm", "tags": "10111100011101110101110110100110100001000111000001010100100100000101011121111211211122212221211122121122112222222211222211212111121121211212122111111111111111111111", "positions_angstrom": [[3.029, 9.584, 14.042], [4.583, 10.281, 6.115], [6.114, 8.42, 10.54], [9.127, 10.327, 12.132], [0.503, 8.561, 18.69], [7.764, 2.632, 12.455], [7.96, 3.932, 8.501], [3.571, 0.845, 5.357], [2.392, 4.998, 7.619], [5.965, 3.826, 10.923], [5.901, 7.082, 9.605], [8.847, 6.395, 12.385], [2.43, 1.911, 5.874], [3.988, 0.122, 11.106], [4.767, 2.855, 10.512], [3.021, 0.677, 9.885], [4.439, 0.126, 7.718], [3.009, 5.219, 11.158], [9.932, 1.533, 7.374], [0.803, 4.592, 13.137], [7.494, 3.823, 11.449], [6.049, 7.959, 12.055], [4.771, 2.489, 8.896], [8.92, 9.937, 10.618], [8.364, 3.919, 10.077], [3.667, 1.329, 8.52], [3.032, 6.147, 9.809], [2.744, 3.464, 5.446], [8.448, 7.494, 6.672], [3.974, 8.34, 14.515], [4.894, 9.497, 10.391], [3.612, 7.319, 6.402], [4.821, 4.269, 15.284], [7.721, 10.218, 5.934], [0.664, 5.128, 5.753], [2.115, 6.365, 8.451], [6.062, 6.389, 8.141], [0.028, 3.187, 13.434], [2.249, 4.91, 5.994], [8.604, 1.15, 8.227], [9.87, 1.815, 5.77], [3.434, 3.694, 10.774], [10.16, 9.012, 10.062], [9.189, 6.791, 10.818], [9.361, 3.34, 5.432], [0.924, 1.578, 5.305], [7.606, 2.42, 8.042], [9.434, 7.773, 7.95], [8.337, 8.736, 5.632], [9.939, 7.513, 9.502], [4.711, 6.505, 7.28], [4.833, 1.493, 11.431], [7.852, 10.403, 7.546], [7.53, 9.158, 10.23], [9.651, 4.77, 6.176], [9.295, 4.494, 7.748], [0.69, 6.559, 9.179], [6.132, 10.405, 5.588], [3.072, 6.178, 5.346], [10.162, 5.788, 13.212], [4.128, 8.732, 5.816], [7.008, 7.414, 7.366], [8.808, 6.131, 5.842], [6.715, 4.896, 8.13], [2.352, 7.602, 7.412], [7.527, 8.671, 19.754], [8.712, 0.802, 5.19], [8.243, 7.378, 13.51], [2.51, 1.845, 7.501], [8.941, 0.831, 9.751], [7.663, 5.243, 12.267], [1.506, 4.888, 11.735], [8.687, 1.751, 23.736], [3.3, 6.927, 19.568], [0.586, 1.872, 18.359], [0.477, 8.702, 17.056], [1.986, 8.6, 19.407], [8.656, 3.502, 21.782], [3.868, 5.858, 12.347], [4.742, 6.874, 18.101], [1.002, 8.737, 23.81], [4.448, 8.715, 20.084], [9.757, 5.125, 20.102], [4.564, 5.2, 20.099], [4.811, 5.24, 22.266], [8.69, 8.744, 23.746], [8.654, 10.491, 21.79], [7.225, 8.992, 16.252], [5.931, 3.493, 21.97], [3.441, 1.744, 23.748], [8.659, 7.002, 21.78], [7.245, 1.852, 19.921], [0.686, 6.996, 21.981], [5.844, 5.191, 18.5], [2.035, 5.226, 19.99], [4.49, 3.456, 18.107], [3.442, 8.735, 23.736], [7.4, 6.993, 23.362], [4.501, 1.743, 20.121], [10.066, 5.248, 22.267], [8.167, 5.014, 15.466], [9.429, 0.624, 17.793], [7.395, 3.497, 23.362], [3.407, 6.973, 21.788], [8.342, 6.837, 19.695], [3.147, 10.472, 19.568], [10.067, 8.743, 22.279], [3.401, 10.496, 21.791], [3.402, 3.484, 21.782], [3.44, 5.231, 23.742], [10.067, 1.745, 22.274], [1.0, 1.746, 23.804], [0.997, 5.246, 23.8], [7.398, 10.495, 23.37], [8.466, 0.117, 19.663], [10.169, 7.133, 18.789], [0.679, 3.495, 21.984], [2.151, 10.491, 23.38], [6.251, 8.741, 23.794], [0.68, 10.493, 21.996], [8.438, 3.485, 19.628], [7.951, 0.388, 16.334], [6.246, 5.244, 23.791], [0.784, 1.99, 16.162], [8.687, 5.252, 23.733], [0.645, 5.252, 18.447], [5.77, 1.724, 18.449], [6.088, 1.542, 16.371], [2.211, 6.496, 17.839], [2.15, 6.987, 23.373], [0.927, 10.41, 15.923], [7.318, 6.641, 17.937], [4.81, 1.745, 22.272], [1.768, 0.268, 17.872], [6.248, 1.75, 23.795], [9.805, 1.82, 20.086], [7.055, 0.113, 18.223], [4.818, 8.739, 22.269], [3.134, 3.473, 19.7], [5.926, 10.494, 21.986], [0.152, 5.711, 16.465], [2.151, 3.491, 23.371], [5.932, 6.99, 21.971], [7.03, 3.566, 17.93], [8.426, 2.172, 15.271], [5.563, 6.598, 13.557], [1.999, 1.759, 19.876], [4.505, 0.063, 18.148], [3.281, 10.075, 12.485], [6.756, 3.482, 15.671], [1.865, 3.544, 17.994], [2.136, 6.822, 15.597], [9.232, 1.473, 13.334], [1.726, 4.684, 14.51], [10.126, 9.369, 19.815], [9.578, 10.37, 15.121], [9.98, 3.791, 15.644], [5.98, 8.719, 18.159], [1.53, 8.957, 14.486], [8.77, 7.235, 15.754], [7.195, 5.152, 20.01], [2.846, 0.451, 14.989], [9.791, 3.578, 18.019], [3.233, 2.809, 15.875]]}, "structure_after_r2SCAN": {"cell_angstrom": [10.5, 10.5, 29.0], "elements": "Si Si Si O Si O Si O O O O Si Si Si Si O O Si O Si Si O O Si O Si O O Si O O Si O Si O Si Si O Si Si Si O O O O O O O O Si O O O O Si O O O O O O O O O O O O O O O O O O Hf Hf O O O O O O O O O Hf O O O O O O O O Hf O O O Hf O Hf O O Hf O Hf Hf Hf O O O Hf O O Hf Hf O O Hf O O Hf Hf O O O Hf Hf O O Hf Hf O Hf O O O O Hf Hf O O Hf O O O Pm O O O Lu O Pm Lu O O O Lu Lu O Pm O O O Pm", "tags": "10111100011101110101110110100110100001000111000001010100100100000101011121111211211122212221211122121122112222222211222211212111121121211212122111111111111111111111", "positions_angstrom": [[3.293, 9.626, 13.879], [4.583, 10.281, 6.115], [6.168, 8.449, 10.435], [8.924, 10.249, 12.049], [0.757, 8.785, 18.171], [7.648, 2.791, 12.519], [7.96, 3.932, 8.501], [3.571, 0.845, 5.357], [2.392, 4.998, 7.619], [5.969, 3.903, 10.807], [5.906, 7.052, 9.612], [8.868, 6.404, 12.266], [2.43, 1.911, 5.874], [4.142, 0.151, 10.992], [4.758, 2.918, 10.479], [3.049, 0.699, 9.89], [4.439, 0.126, 7.718], [3.143, 5.401, 11.094], [9.932, 1.533, 7.374], [0.902, 4.63, 12.803], [7.456, 3.91, 11.381], [6.084, 8.156, 11.978], [4.771, 2.489, 8.896], [8.906, 9.878, 10.526], [8.406, 3.889, 10.078], [3.667, 1.329, 8.52], [3.158, 6.256, 9.715], [2.744, 3.464, 5.446], [8.448, 7.494, 6.672], [4.199, 8.389, 14.449], [5.065, 9.626, 10.172], [3.612, 7.319, 6.402], [5.032, 4.523, 14.74], [7.721, 10.218, 5.934], [0.664, 5.128, 5.753], [2.115, 6.365, 8.451], [6.062, 6.389, 8.141], [0.218, 3.183, 12.877], [2.249, 4.91, 5.994], [8.604, 1.15, 8.227], [9.87, 1.815, 5.77], [3.479, 3.812, 10.832], [10.217, 9.008, 10.054], [9.178, 6.762, 10.712], [9.361, 3.34, 5.432], [0.924, 1.578, 5.305], [7.606, 2.42, 8.042], [9.434, 7.773, 7.95], [8.337, 8.736, 5.632], [9.971, 7.518, 9.466], [4.711, 6.505, 7.28], [4.884, 1.566, 11.403], [7.852, 10.403, 7.546], [7.614, 9.048, 10.01], [9.651, 4.77, 6.176], [9.295, 4.494, 7.748], [0.709, 6.545, 9.181], [6.132, 10.405, 5.588], [3.072, 6.178, 5.346], [10.171, 5.719, 13.056], [4.128, 8.732, 5.816], [7.008, 7.414, 7.366], [8.808, 6.131, 5.842], [6.715, 4.896, 8.13], [2.352, 7.602, 7.412], [7.774, 8.847, 19.148], [8.712, 0.802, 5.19], [8.309, 7.448, 13.329], [2.51, 1.845, 7.501], [8.961, 0.83, 9.749], [7.603, 5.329, 12.18], [1.573, 5.214, 11.502], [8.969, 1.948, 23.137], [3.595, 7.085, 18.945], [0.832, 2.039, 17.85], [0.531, 8.826, 16.544], [2.248, 8.712, 18.873], [8.939, 3.698, 21.183], [3.931, 6.058, 12.319], [5.031, 7.034, 17.476], [1.284, 8.934, 23.211], [4.725, 8.896, 19.477], [10.01, 5.29, 19.534], [4.864, 5.352, 19.455], [5.093, 5.436, 21.667], [8.972, 8.94, 23.147], [8.936, 10.687, 21.191], [7.475, 9.126, 15.743], [6.213, 3.689, 21.371], [3.723, 1.94, 23.149], [8.942, 7.198, 21.181], [7.505, 1.991, 19.389], [0.969, 7.192, 21.382], [6.153, 5.338, 17.832], [2.322, 5.42, 19.426], [4.695, 3.601, 17.442], [3.724, 8.931, 23.137], [7.683, 7.189, 22.763], [4.792, 1.963, 19.531], [10.349, 5.444, 21.668], [8.232, 5.076, 15.091], [9.656, 0.77, 17.257], [7.677, 3.693, 22.763], [3.69, 7.169, 21.189], [8.608, 7.025, 19.132], [3.392, 10.624, 18.996], [10.349, 8.939, 21.68], [3.683, 10.693, 21.192], [3.684, 3.68, 21.183], [3.722, 5.427, 23.143], [10.349, 1.941, 21.675], [1.282, 1.942, 23.205], [1.279, 5.442, 23.201], [7.68, 10.691, 22.771], [8.694, 0.287, 19.091], [10.476, 7.314, 18.34], [0.961, 3.691, 21.385], [2.434, 10.687, 22.78], [6.533, 8.937, 23.195], [0.962, 10.689, 21.397], [8.656, 3.652, 19.069], [8.163, 0.524, 15.812], [6.528, 5.44, 23.192], [1.061, 2.112, 15.715], [8.969, 5.448, 23.134], [0.903, 5.442, 17.932], [6.033, 1.935, 17.855], [6.348, 1.73, 15.746], [2.488, 6.645, 17.234], [2.432, 7.183, 22.774], [1.096, 10.531, 15.494], [7.618, 6.812, 17.343], [5.092, 1.941, 21.673], [1.825, 0.254, 17.506], [6.53, 1.946, 23.196], [10.067, 1.996, 19.525], [7.253, 0.302, 17.662], [5.1, 8.935, 21.67], [3.429, 3.664, 19.098], [6.208, 10.69, 21.386], [0.309, 5.916, 15.987], [2.433, 3.687, 22.772], [6.215, 7.186, 21.372], [7.271, 3.657, 17.471], [8.74, 2.299, 14.859], [5.698, 6.769, 13.491], [2.297, 1.953, 19.287], [4.689, 0.273, 17.548], [3.514, 9.984, 12.314], [6.936, 3.502, 14.614], [2.111, 3.731, 17.428], [2.259, 6.876, 15.048], [9.393, 1.525, 12.942], [1.839, 4.658, 14.172], [10.369, 9.54, 19.324], [9.834, 10.547, 14.601], [10.111, 3.941, 15.267], [6.196, 8.902, 17.571], [1.773, 9.006, 14.16], [8.944, 7.29, 15.463], [7.453, 5.362, 19.408], [3.088, 0.538, 14.72], [10.047, 3.746, 17.494], [3.399, 3.046, 15.414]]}, "notes_on_the_results": {"known_limit": "Where our DFT code holds a lanthanide's 4f shell in the core, it uses pslibrary's PAW files with an added f projector. That projector was set by agreement with VASP, so a repeat in VASP isn't wholly independent. "}, "run_times": ["melt and quench of 2 cells with the learned potential PET-MAD, 64 runs (164 atoms): 2,799 to 5,466 s each on 4 vCPUs (AMD EPYC, Intel Xeon).", "r²SCAN relaxation in our DFT code, 128 runs (164 atoms): 192 to 1,588 s each on 16 vCPUs (AMD EPYC, Intel Xeon).", "HSE06 single point in our DFT code, 4 runs (164 atoms): 889 to 1,066 s each on 16 vCPUs (Intel Xeon)."]}